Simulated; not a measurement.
{"formula": "Y2Pt2O7", "space_group": "Fd-3m", "property": "Seebeck coefficient against doping and temperature", "of": {"carriers": "holes"}, "method": {"name": "Boltzmann equation at a constant relaxation time, on HSE06's bands with spin–orbit coupling, as our own script fitted them to its levels and r²SCAN's", "program": "The DFT code and BoltzTraP2 26.3.1", "known_error": "In our only tests with gaps over 1 eV in r²SCAN, on three oxides and TiCoSb, whose gaps reach 2.2 eV, it fell short of all 14 measured coefficients, typically by a third."}, "notes": ["BoltzTraP2 interpolated the bands from 34 k-points that symmetry leaves distinct, and misses further points near the edges by about 1 meV.", "Each mass is that of one parabolic band with as many holes and the same conductivity or Seebeck coefficient.", "While one sign of carrier conducts, the coefficient depends on how the relaxation time changes with energy, and not on its length. The second set of values has scattering in proportion to the density of states, which in doped crystals missed measurements by more, nearly always falling short, and sometimes had the wrong sign.", "Doping only moves the Fermi level in the static crystal's bands, which is crude at 10²¹ per cm³. Phonon drag and polarons are left out, and whether the crystal can be so doped or so heated isn't calculated.", "The remaining notes are on the crystal's structure and ground state.", "In our tests on compounds of Rh, Ir, Pd, Pt or Au with oxygen or a halogen, the gap in r²SCAN was typically 30 to 50% narrower than HSE06's, which may itself be too wide."], "caution": "Some of these results are doubtful; see the notes after them.", "structure": {"origin_choice": 2, "cell": {"a": 10.185}, "sites": [["Y", "16c", 0, 0, 0], ["Pt", "16d", 0.5, 0.5, 0.5], ["O", "8a", 0.125, 0.125, 0.125], ["O", "48f", 0.4102, 0.125, 0.125]], "relaxed_in": "r²SCAN", "starting_structure": "a calculated one from the Materials Project"}, "values": {"net_doping_per_cm3": [1e+18, 1e+19, 1e+20, 1e+21], "seebeck_coefficient_microvolt_per_K": {"300 K": [771, 573, 375, 186], "600 K": [834, 636, 438, 240], "900 K": [858, 660, 461, 261]}, "seebeck_coefficient_with_scattering_by_density_of_states_microvolt_per_K": {"300 K": [744, 546, 350, 183], "600 K": [860, 661, 464, 271], "900 K": [885, 687, 488, 289]}, "conductivity_over_relaxation_time_1e18_per_ohm_m_s": {"300 K": [0.0043, 0.043, 0.42, 3.8], "600 K": [0.0033, 0.033, 0.33, 3.2], "900 K": [0.003, 0.03, 0.3, 3.0]}, "fermi_level_below_the_valence_band_top_eV": {"300 K": [-0.18, -0.12, -0.06, 0.01], "600 K": [-0.4, -0.28, -0.17, -0.04], "900 K": [-0.64, -0.46, -0.28, -0.09]}, "conductivity_mass_in_electron_masses": {"300 K": [6.6, 6.6, 6.7, 7.5], "600 K": [8.5, 8.5, 8.5, 8.9], "900 K": [9.3, 9.3, 9.4, 9.5]}, "seebeck_mass_in_electron_masses": {"300 K": [8.6, 8.6, 8.6, 8.5], "600 K": [7.0, 7.0, 7.0, 6.7], "900 K": [5.6, 5.6, 5.6, 5.4]}, "highest_power_factor_over_relaxation_time_1e10_W_per_m_K2_s": {"300 K": 13, "600 K": 18, "900 K": 20}, "doping_at_that_power_factor_per_cm3": {"300 K": 1e+21, "600 K": 1e+21, "900 K": 1e+21}, "seebeck_coefficient_at_that_power_factor_microvolt_per_K": {"300 K": 186, "600 K": 240, "900 K": 261}, "gap_of_these_bands_eV": 3.07}, "ground_state": {"method": "r²SCAN", "program": "dft", "energy_above_hull_meV_per_atom": 0, "magnetic_order": "none"}, "notes_on_the_results": {"notes": ["The holes are so heavy that they may hop rather than move in bands, which the calculation assumes.", "The bands are r²SCAN's, corrected by a fit to HSE06's own levels at 33 k-points. Near the edges the fit misses a point that is left out of it by about 2 meV, on average.", "The bands have a gap of 3.07 eV, against a gap of 1.75 eV in r²SCAN with spin–orbit coupling.", "Within 0.3 eV of their top, the valence bands have maxima at X (3 valleys, shared by 2 bands). Valleys with a barrier of under 15 meV between them count as one.", "The highest power factor is sought among the dopings of 10¹⁷ to 10²¹ per cm³ that give the coefficient the carriers' own sign, and leave the Fermi level within 0.5 eV of the gap. At 300, 600 and 900 K it is still rising at one of those limits."]}, "run_times": {"this_property": ["r²SCAN+SOC single point with band energies, 4 runs (22 atoms, 4×4×4 k-mesh): from 6 s (bands at 5 k-points) to 49 s (bands at 59 k-points) on 16 vCPUs, summing to 85 s.", "Gaussian-process model of a hybrid's correction to the bands, 3 runs: 1 s each on 4 vCPUs (Intel Xeon), summing to 3 s.", "HSE06+SOC single point with band energies, 4 runs (22 atoms, 16 k-points, light settings): from 43 s (bands at 6 k-points) to 1.8 min (bands at 9 k-points) on 32 vCPUs, summing to 5.7 min.", "BoltzTraP2, band interpolation and Boltzmann transport (22 atoms, 13 bands, 34 irreducible k-points): 7 s on 4 vCPUs (Intel Xeon).", "BoltzTraP2, band interpolation and search for valleys (22 atoms, 13 bands, 34 irreducible k-points): 2 s on 4 vCPUs (Intel Xeon).", "Together these used 3.4 vCPU-hours."]}}